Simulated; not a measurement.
{"formula": "Co2HfGa", "space_group": "P4/mmm", "property": "plasma frequency and Fermi velocity", "method": {"name": "r²SCAN", "program": "The DFT code and BoltzTraP2 26.3.1", "known_error": "In our tests on 28 metals, its plasma frequencies missed the measured ones by 13% in the median and were mostly too high, most of all in the magnets Fe and FeSn, at 1.7 and 2.6 times the measured."}, "notes": ["BoltzTraP2 interpolated the bands from 336 irreducible k-points. The sums over the Fermi surface are at 300 K, without spin–orbit coupling. The plasma frequency is Drude's, unscreened. All electrons are taken to have one mean free path λ, which isn't calculated. Correlations that make electrons heavier are left out.", "These are the figures of the magnetic order that is given, and can change much with that order.", "The remaining notes are on the crystal's structure and ground state.", "r²SCAN puts the magnetic metals Cr, Fe and Co too low in energy beside many of their compounds, so one that has been made can seem unstable, most of all where that element is among its competing phases.", "r²SCAN can give a metal moments that are too large, or that the real one lacks, and can choose the wrong order."], "structure": {"cell": {"a": 4.179, "c": 3.115}, "sites": [["Co", "2e", 0, 0.5, 0.5], ["Hf", "1a", 0, 0, 0], ["Ga", "1c", 0.5, 0.5, 0]], "relaxed_in": "r²SCAN", "starting_structure": "a calculated one from the Open Quantum Materials Database"}, "values": {"plasma_frequency_eV": 3.72, "rms_fermi_velocity_1e5_m_per_s": 5.06, "resistivity_times_mean_free_path_1e-16_ohm_m2": 19.3, "lowest_plasma_frequency_eV": 3.61, "highest_plasma_frequency_eV": 3.95, "resistivity_times_mean_free_path_along_best_axis_1e-16_ohm_m2": 15.6, "resistivity_times_mean_free_path_along_worst_axis_1e-16_ohm_m2": 21.8, "spin_polarisation_of_current_percent": 87}, "ground_state": {"method": "r²SCAN", "program": "dft", "energy_above_hull_meV_per_atom": 144, "magnetic_order": "ferromagnetic"}, "notes_on_the_results": {"notes": ["The plasma frequency is 3.61 eV in the ab plane and 3.95 along c, with a root mean square of 3.72.", "The resistivity times λ is 21.8 × 10⁻¹⁶ Ω m² in the ab plane and 15.6 along c, with a harmonic mean of 19.3.", "The mean plasma frequency is 3.60 eV for the majority spin and 0.94 eV for the minority spin, which add in squares. In these sums the two spins have 0.27 and 0.01 states per eV and atom, with root-mean-square velocities of 5.03 and 5.60 × 10⁵ m/s. With one relaxation time, the current's spin polarisation is 87%, in favour of the majority spin.", "The remaining notes are on the crystal's structure and ground state.", "The crystal lies 144 meV per atom above another structure of this formula, one from the Materials Project in space group Fm-3m."]}, "run_times": {"this_property": ["r²SCAN single point with band energies, 3 runs (4 atoms, 3,888 k-points, spin-polarised): from 14 s (bands at 135 k-points) to 28 s (bands at 336 k-points) on 16 vCPUs (Intel Xeon), summing to 59 s.", "BoltzTraP2, band interpolation and Boltzmann transport, 2 runs (4 atoms, 6 bands): 7 s (135 irreducible k-points) and 7 s (336 irreducible k-points) on 4 vCPUs (AMD EPYC).", "Together these used 17 vCPU-minutes."]}}